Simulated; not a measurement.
{"formula": "In3AlN4", "space_group": "Cm", "property": "point defect", "of": {"defect": "Mg on In's site", "site": ["In", "2a", 0, 0, 0]}, "method": {"name": "r²SCAN supercell at one k-point, searched from several starting structures in PBEsol, relaxed in VASP, given its energies by single points in our DFT code, corrected for its size, and set against HSE06's band edges", "program": "VASP 6.6.1 for the supercells' structures, with our DFT code for their energies, our DFT code for the band edges and the permittivity, and pydefect 0.10.1 for the correction", "known_error": "Twenty-four acceptors' levels were 0.26 eV from measured ones on average, and mostly too deep, and localised holes were up to 0.8 eV too deep; formation energies were 0.5 eV off for Schottky and Frenkel pairs, nearly all in halides, and a like calculation of neutral oxygen vacancies was 0.8 eV off. All those tests but the oxygen vacancies' had VASP's energies for the supercells, and not our DFT code's. The cells weren't relaxed again in our DFT code, which would usually change the energies only slightly."}, "notes": ["Only the nearest neighbours are listed, so longer bonds may be left out."], "caution": "Some of these results are doubtful; see the notes after them.", "structure": {"cell": {"a": 12.596, "b": 3.421, "c": 5.952, "beta": 117.86}, "sites": [["In", "2a", 0, 0, 0], ["In", "2a", 0.2424, 0, 0.9055], ["In", "2a", 0.4867, 0, 0.4897], ["Al", "2a", 0.7442, 0, 0.4169], ["N", "2a", 0.1964, 0, 0.2227], ["N", "2a", 0.4326, 0, 0.0973], ["N", "2a", 0.6818, 0, 0.6555], ["N", "2a", 0.9157, 0, 0.5901]], "relaxed_in": "r²SCAN", "starting_structure": "an ordered model of a disordered alloy, made by putting other elements into a structure from the Materials Project or the Crystallography Open Database and relaxing it with the learned potential PET-OMat"}, "values": {"host_band_gap_eV": 1.41, "stable_charges": null, "transition_levels": [{"charges": "0/-1", "above_valence_band_eV": null, "below_conduction_band_eV": null}], "formation_energy_with_fermi_level_at_valence_band_top_eV": {"0": 1.73, "-1": 1.91}, "formation_energy_with_fermi_level_in_mid_gap_eV": 1.21, "growth_for_these_energies": {"chemical_potentials_from_elements_at_0_K_eV": {"Mg": -1.4, "In": 0.0}, "in_equilibrium_with": ["the phases into which the crystal would decompose, in its place", "elemental In", "solid AlN from the Materials Project", "solid Mg₃N₂ from the Materials Project"]}, "unpaired_electrons": {"0": 1, "-1": 0}}, "ground_state": {"method": "r²SCAN", "program": "our DFT code", "energy_above_hull_meV_per_atom": 69, "magnetic_order": "none"}, "notes_on_the_results": {"notes": ["Charges from +1 to −1 were calculated, in a supercell of 72 atoms whose images lie 10.3 Å apart. There, at one mean-value k-point, away from Γ, VASP relaxed ten defect structures with PBEsol, and then, with r²SCAN, the best at each charge that the defect held. A relaxation stops, often at its first step in the second functional, once it is predicted to gain under 4 meV more in the first or 8 meV in the second, and that gain is counted. One that runs out of steps may have up to 50 meV left. The size correction (after Kumagai and Oba) uses a static permittivity of 11.2 to 12.2 by axis. Of three sites it is on the one that is lowest at a charge of −1, by 0.05 and 0.10 eV in PBEsol. Its other charges were started only there, and on another site its levels may differ.", "Aligned by the mean electrostatic potential, HSE06's valence-band top lies 0.52 eV below r²SCAN's, and its conduction-band bottom 0.14 eV above r²SCAN's, whose gap is 0.75 eV with the supercell's settings. Unless it is said below, a deep level stays put while those edges move, so its depth changes by that edge's shift.", "The formation energies and levels are from single points in our DFT code with r²SCAN, at the same k-point, on the structures that VASP relaxed: the perfect cell's and the defect's at charges of +1, 0 and −1, and also as the trapped hole distorts it. The elements' energies are our DFT code's too, as the chemical potentials are. The structures, the spins, the orbitals that decide which states count and the relaxation that follows a capture are VASP's. So are r²SCAN's own gap and band edges above.", "At the level (0/−1) the hole is localised on a single N (one with 2 Al, 1 In and 1 Mg neighbours), though it is at the point of spreading. Its energy is taken from the orbital that it empties, in the distorted cell with that orbital filled, since r²SCAN would spread it out, and moves with the valence-band top from r²SCAN to HSE06. It isn't known whether the defect can turn positive, since no starting structure put a second hole into the first one's distortion.", "At a charge of −1, it has 4 N at 2.02 to 2.15 Å, where In had 4 N at 2.11 to 2.19 Å. At a charge of 0 the defect has the localised hole. 56% of its orbital is on one N. The N's 2 bonds to Al, of 1.96 Å, lengthen by 0.09 Å, its bond to Mg, of 2.15 Å, lengthens by 0.23 Å, and its bond to In, of 2.19 Å, lengthens by 0.11 Å.", "By these energies the crystal can't form from N₂ at 1000 K and 1 bar (−1.03 eV for N), so, of the growths that its competing phases allow, the one that needs the least of that gas is taken, whether or not it is the best. These energies put the crystal 69 meV per atom above its competing phases of other formulas, so it is taken as level with them, which narrows the chemical potentials' range or fixes them.", "At a charge of 0 the defect can capture an electron from the conduction-band bottom, which frees 1.23 eV. Its luminescence isn't settled, since no structure was found in which the atoms are at rest and the carrier is still tightly trapped in the same way.", "No growth is in equilibrium with so unstable a crystal. Its own atoms' chemical potentials are on average 0.07 eV higher than those that are used, and one element's may be several times that, which would shift the formation energies, but not the levels.", "With two or more holes, this defect may have a lower structure than the search found, since the atoms around it can then bond or move in more ways than were tried. So the values that this is likeliest to change aren't given, and the others are for the structures that were found.", "The remaining notes are on the crystal's structure and ground state.", "At its size, the gap in r²SCAN is typically 20 to 40% too narrow, by our tests, and can be under half the real one."]}, "run_times": {"this_property": ["Our DFT code, r²SCAN single point, 6 runs: from 5 s (8 atoms, 80 k-points) to 77 s (72 atoms, 1 k-point, spin-polarised) on 4 vCPUs, summing to 3.9 min.", "Our DFT code, HSE06 single point (8 atoms, 135 k-points): 39 s on 16 vCPUs (AMD EPYC).", "Our DFT code, r²SCAN single point with band energies, 2 runs (8 atoms, 225 k-points): 9 s (bands at 4 k-points) and 23 s (bands at 19 k-points) on 4 vCPUs.", "Our DFT code, r²SCAN DFPT Γ-point phonons, permittivity and Born charges with their ground state (8 atoms, 384 k-points, 384-point k-mesh for the density and further k-points of its own for the field's response): 61 s on 16 vCPUs (AMD EPYC).", "pydefect, finite-size charge corrections, 18 runs: 2 to 4 s each on 4 vCPUs (Intel Xeon), summing to 42 s.", "Its runs, timed or not, include those on the perfect crystal, and any on an element, but not those behind its hull of competing phases."]}}